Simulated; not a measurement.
{"formula": "CoO", "space_group": "R-3m", "property": "the optical frequencies, with the atoms that move in each", "method": {"name": "lattice dynamics at Γ, starting from the crystal as relaxed in LDA", "program": "our DFT code", "run_in": "LDA", "as_run": ["Our DFT code calculated the vibrations at Γ by perturbation theory in LDA, for the relaxed crystal, in its magnetic order."], "in_general": "The harmonic frequencies at the zone centre of the primitive cell are calculated in the ground state's own method and magnetic order, for a metal or an insulator. They leave out the longitudinal shift, anharmonicity and the rest of the zone, so they can't show that a crystal is stable. Against 15 or more crystals' measurements, r²SCAN's and HSE06's highest frequency was typically 2 or 3% off, more if soft. Our DFT code gives the force constants, or VASP the forces on displaced atoms, from which our own scripts take them. The scripts impose the crystal's symmetry and the acoustic sum rule, and find the modes.", "caveats": ["The ground state's runs didn't search the filling of the open d or f shell, so a state of lower energy, perhaps with a gap, may have been missed."]}, "notes": ["Our DFT code calculated the vibrations at Γ by perturbation theory in LDA, for the relaxed crystal, in its magnetic order."], "structure": {"cell": {"a": 2.694, "c": 7.978}, "sites": [["Co", "3a", 0, 0, 0], ["O", "3b", 0, 0, 0.5]], "relaxed_in": "LDA", "starting_structure": "a measured one from the Crystallography Open Database"}, "values": {"lowest_optical_vibration_at_Γ_in_cm⁻¹": 371, "highest_vibration_at_Γ_without_the_longitudinal_shift_in_cm⁻¹": 376}, "notes_on_the_results": {"notes": ["Optical vibrations at Γ in cm⁻¹, each with the element that has the largest share of its kinetic energy: 371 (×2, 79% O), 376 (79% O).", "Each element's frequency in cm⁻¹, if one of its atoms moved in every primitive cell, all in step, with the other atoms held, as a root mean square over sites and directions: Co 172 and O 331. That leaves out the forces between an atom and its own copies, the nearest 2.7 Å away, so an atom that moved alone could be far faster. The root mean square of all the frequencies at Γ, with the three acoustic ones as zero, is 264 cm⁻¹."]}, "run_times": {"this_calculation": ["Our DFT code, LDA DFPT Γ-point phonons with their ground state (4 atoms, 6,250 k-points, spin-polarised): 28 min on 16 vCPUs (Intel Xeon)."]}}